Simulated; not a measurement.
{"material": "amorphous Co₆₃Ni₂₃Hf₁₄", "nominal_atomic_percent": {"Co": 63.0, "Hf": 14.0, "Ni": 23.0}, "how_its_cells_were_made": "The learned potential PET-OMat-S 1.0 cooled 4 melts of about 100 atoms (starting temperature 1800 to 2000 K) at 14 to 46 K/ps, with its pressure corrected to DFT's, to 45% of their starting temperature, and then to 300 K in a few ps. VASP, in r²SCAN at one k-point, with collinear spin from a ferromagnetic start, then relaxed each glass's atoms and volume at 0 K. So fast a quench leaves more disorder than a real glass has, and the composition may really crystallise or unmix.", "cell": "Number 1 of 4. One cell's values scatter about the glass's.", "atoms_in_the_cell": {"Co": 62, "Hf": 14, "Ni": 23}, "structure": {"method": "A learned potential's quench, relaxed in r²SCAN by VASP.", "cubic_cell_side_angstrom": 10.653, "positions_angstrom": {"Co": [[1.47, 7.65, 5.26], [7.9, 7.56, 5.81], [5.62, 10.07, 3.45], [5.1, 5.71, 4.61], [7.69, 0.54, 2.88], [6.7, 5.48, 6.33], [4.11, 10.09, 1.58], [1.22, 5.69, 1.72], [3.31, 1.18, 6.82], [0.58, 8.88, 7.42], [9.52, 1.75, 2.18], [3.47, 4.51, 9.13], [4.6, 10.62, 8.33], [2.13, 3.66, 0.45], [9.31, 10.64, 8.14], [5.48, 1.28, 2.09], [2.03, 2.41, 9.12], [4.38, 2.28, 8.63], [8.8, 5.32, 5.28], [10.54, 6.83, 8.97], [6.92, 4.18, 4.27], [1.75, 5.91, 10.16], [9.46, 0.19, 4.34], [5.72, 7.56, 6.59], [9.57, 6.78, 2.27], [7.5, 1.46, 0.67], [3.01, 4.3, 2.85], [2.51, 9.59, 6.24], [1.88, 8.13, 9.34], [1.99, 2.97, 4.67], [1.21, 7.9, 2.91], [3.22, 1.06, 10.59], [0.81, 1.24, 3.55], [7.3, 3.06, 2.26], [7.26, 9.95, 5.05], [8.79, 8.05, 8.08], [9.56, 0.5, 0.11], [2.28, 10.33, 8.47], [3.2, 6.53, 3.3], [3.97, 6.9, 9.64], [7.8, 10.08, 9.84], [0.9, 9.73, 4.5], [3.61, 5.6, 0.94], [2.77, 7.9, 1.18], [7.49, 6.39, 3.63], [0.41, 7.62, 0.6], [1.0, 1.39, 1.02], [6.58, 1.76, 4.46], [9.4, 9.37, 6.11], [0.48, 0.82, 9.2], [5.55, 0.44, 10.34], [5.81, 5.77, 10.46], [4.87, 3.08, 3.48], [5.86, 8.53, 9.87], [3.89, 8.39, 7.81], [10.22, 9.14, 9.69], [7.82, 8.66, 3.16], [1.99, 10.26, 2.43], [3.69, 7.44, 5.6], [4.5, 5.82, 7.39], [7.55, 3.97, 10.59], [3.74, 9.31, 10.13]], "Hf": [[5.39, 7.63, 1.8], [7.21, 1.97, 8.74], [8.74, 5.05, 8.18], [4.97, 3.23, 0.4], [9.34, 2.81, 4.61], [4.84, 3.45, 6.18], [0.73, 1.12, 6.42], [3.59, 0.82, 4.33], [8.23, 7.58, 0.01], [9.99, 3.07, 10.57], [6.82, 9.59, 7.59], [10.0, 9.6, 2.05], [0.59, 5.44, 4.18], [1.92, 6.19, 7.41]], "Ni": [[0.17, 4.19, 6.39], [7.58, 5.64, 1.45], [1.48, 9.89, 0.19], [2.97, 2.02, 2.18], [9.32, 4.42, 2.51], [9.86, 5.5, 0.19], [4.82, 9.71, 5.82], [0.66, 4.34, 8.8], [2.93, 5.11, 5.33], [5.85, 1.15, 6.57], [2.36, 3.44, 7.08], [10.19, 6.79, 6.49], [5.5, 5.08, 2.35], [3.45, 8.88, 3.71], [9.71, 2.53, 7.85], [8.34, 1.01, 6.33], [7.54, 3.25, 6.5], [9.83, 7.83, 4.32], [6.7, 6.71, 8.49], [0.8, 3.33, 2.47], [6.03, 4.3, 8.54], [5.78, 7.98, 4.35], [6.77, 9.72, 1.25]]}}, "density": {"method": "The volume that VASP's r²SCAN gave after the learned potential's quench.", "known_error": "Against 31 measured amorphous metals it was 3% high on average, and its root-mean-square error in a change was 9%.", "g_per_cm3": 10.3}}